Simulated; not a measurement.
{"formula": "RbTlGa2Cl8", "space_group": "R-3", "property": "refractive index and optical absorption", "method": {"name": "r²SCAN with spin–orbit coupling, by independent particles, with the shift that would give HSE06's gap without the coupling, and without excitons, local fields or phonons", "program": "dft", "known_error": "In our tests it missed 15 measured gaps of compounds of Tl, Pb or Bi by 0.4 eV on average, mostly too low, and eight refractive indices were 4% too high."}, "notes": ["Each transition is smeared by 0.1 eV, which limits how well an onset is placed.", "In our tests on five halides of Tl or Pb, HSE06's gap with the coupling was 0.4 to 1.0 eV narrower than the measured one.", "The remaining notes are on the crystal's structure and ground state.", "Without spin–orbit coupling, the gap in r²SCAN+rVV10 of a halide of Tl or Pb is typically about 10% too narrow."], "structure": {"cell": {"a": 6.78, "c": 26.29}, "sites": [["Rb", "3a", 0, 0, 0], ["Tl", "3b", 0, 0, 0.5], ["Ga", "6c", 0, 0, 0.2374], ["Cl", "6c", 0, 0, 0.1548], ["Cl", "18f", -0.0043, 0.4242, 0.9332]], "relaxed_in": "r²SCAN+rVV10", "starting_structure": "a calculated one from the Alexandria database"}, "values": {"refractive_index_at_long_wavelengths": 1.73, "electronic_permittivity": 2.98, "refractive_index_at_589_nm": 1.76, "refractive_index_at_589_nm_by_polarisation": {"across c": 1.75, "along c": 1.77}, "birefringence_at_long_wavelengths": 0.02, "birefringence_at_589_nm": 0.021, "abbe_number": 37, "onset_of_direct_absorption_at_1_per_μm_eV": 5.95, "onset_above_band_gap_eV": 0.17, "onset_of_direct_absorption_at_10_per_μm_eV": 5.95, "direct_absorption_at_589_nm_per_μm": 0, "efficiency_of_an_ideal_solar_cell_0.5_μm_thick_by_direct_absorption_percent": 0.0}, "ground_state": {"method": "r²SCAN+rVV10", "program": "dft", "energy_above_hull_meV_per_atom": 5, "magnetic_order": "none"}, "notes_on_the_results": {"notes": ["Every transition is moved up by 0.80 eV, which without the coupling would make the least direct gap 6.16 eV, as in HSE06. The coupling narrows r²SCAN's least direct gap by 0.21 eV, to 5.15 eV, which the shift makes 5.95 eV. It narrows r²SCAN's band gap by 0.10 eV, and the same change turns the 5.87 eV in HSE06 into 5.78 eV.", "Up to 13 eV, the mean ε₂, smoothed by 0.1 eV, has peaks of 3.5 at 7.8 eV, 5.0 at 9.2 eV and 3.3 at 11.8 eV.", "Without the coupling, by the same functional and shift, absorption would reach 1 per μm at 6.16 eV, which is 0.29 eV above its band gap of 5.87 eV; the index at 589 nm would be 1.75; the Abbe number would be 38.9; a film's efficiency would be 0.0%."]}, "run_times": {"this_property": ["r²SCAN single point (12 atoms, 32 k-points): 9 s on 4 vCPUs (Intel Xeon).", "r²SCAN single point (12 atoms, 196 k-points): 9 s on 16 vCPUs (Intel Xeon).", "r²SCAN single point with band energies (12 atoms, 32 k-points, bands at 51 k-points): 14 s on 16 vCPUs (Intel Xeon).", "r²SCAN single point with band energies (12 atoms, 32 k-points, bands at 26 k-points): 20 s on 4 vCPUs (Intel Xeon).", "HSE06 single point with band energies (12 atoms, 25 k-points, bands at 4 k-points): 11 s on 16 vCPUs (AMD EPYC).", "r²SCAN+SOC single point with band energies (12 atoms, 32 k-points, with a search for the band edges over many further k-points): 8 s on 16 vCPUs (AMD EPYC).", "r²SCAN+SOC single point with independent-particle optics (12 atoms, 4×4×4 k-mesh, 12×12×12 k-mesh for the optics, 228 bands): 4.5 min on 16 vCPUs (AMD EPYC).", "r²SCAN single point with independent-particle optics (12 atoms, 4×4×4 k-mesh, 12×12×12 k-mesh for the optics, 114 bands): 36 s on 16 vCPUs (AMD EPYC).", "r²SCAN single point with independent-particle optics (12 atoms, 4×4×4 k-mesh, 114 bands, k·p interpolation between the k-points): 1.8 min on 4 vCPUs (Intel Xeon).", "Together these used 1.7 vCPU-hours."]}}